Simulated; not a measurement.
{"formula": "SrBiF7", "space_group": "P2_1/m", "property": "electric field gradients and quadrupole couplings", "method": {"name": "r²SCAN", "program": "dft", "known_error": "In our tests on 74 crystals, 83 quadrupole couplings of various elements lay typically 10% from the measured ones, and within 25% four times in five, though small ones can be far off."}, "notes": ["The gradients are for atoms at rest. Vzz is the tensor's principal value of largest size. A coupling is the size of eQVzz/h, for the isotope's tabulated quadrupole moment Q (Stone, IAEA, INDC(NDS)-0833, 2021, and for Bi arXiv:2503.19488). A site's number counts its element's sites in the structure's order. The gradients are calculated with harder PAW data than usual, which can change the gradients at elements other than Bi by about a tenth.", "Spin–orbit coupling is left out, which can move the gradients at and beside Bi. In our tests it moved some heavy elements' by next to nothing, and Bi's in Bi₂Se₃ by over half.", "The remaining notes are on the crystal's structure and ground state.", "The gap of a halide in r²SCAN is typically 25 to 35% too narrow, by our tests."], "values": {"sites": {"Sr": {"Vzz_1e21_V_per_m2": -2.07, "asymmetry": 0.61, "isotope": "87Sr", "quadrupole_coupling_size_MHz": 15.3, "highest_NQR_line_MHz": 2.47}, "Bi": {"Vzz_1e21_V_per_m2": -3.59, "asymmetry": 0.45, "Vzz_axis": "towards a neighbouring F", "isotope": "209Bi", "quadrupole_coupling_size_MHz": 36.6, "highest_NQR_line_MHz": 6.0}, "F1": {"Vzz_1e21_V_per_m2": 18.0, "asymmetry": 0.06}, "F2": {"Vzz_1e21_V_per_m2": 15.6, "asymmetry": 0.32}, "F3": {"Vzz_1e21_V_per_m2": 17.0, "asymmetry": 0.02}, "F4": {"Vzz_1e21_V_per_m2": 14.1, "asymmetry": 0.38}, "F5": {"Vzz_1e21_V_per_m2": 18.4, "asymmetry": 0.09}}}, "structure": {"cell": {"a": 4.922, "b": 7.392, "c": 6.813, "beta": 94.42}, "sites": [["Sr", "2e", 0.0373, 0.25, 0.3135], ["Bi", "2e", 0.4637, 0.25, 0.7824], ["F", "2e", 0.1445, 0.25, 0.9541], ["F", "2e", 0.5956, 0.25, 0.5014], ["F", "2e", 0.6415, 0.25, 0.068], ["F", "4f", 0.1884, 0.0728, 0.6334], ["F", "4f", 0.3121, 0.5202, 0.2051]], "relaxed_in": "r²SCAN", "starting_structure": "a guess, made by putting other elements into another crystal's structure, and relaxing or resizing it with learned potentials"}, "ground_state": {"method": "r²SCAN", "program": "dft", "energy_above_hull_meV_per_atom": 0, "magnetic_order": "none"}, "notes_on_the_results": {"notes": ["By Löwdin's projections, Bi's p orbital along the axis of Vzz holds 0.47 electrons, and the two across it 0.46 each on average. These counts move charge from anions to cations, so they compare only between sites with like neighbours, and to about 0.03 electron. In our tests an imbalance of under 0.2 electron followed the gradient poorly."]}, "run_times": {"this_property": ["r²SCAN single point with electric field gradients (18 atoms, 168 k-points, 800 eV cutoff): 21 s on 16 vCPUs (AMD EPYC).", "r²SCAN single point (18 atoms, 168 k-points): 10 s on 16 vCPUs (AMD EPYC).", "Together these used 8.3 vCPU-minutes."]}}